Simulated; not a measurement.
{"formula": "CaLa2Mg3", "space_group": "P4/mmm", "property": "dilute substitutional solute", "of": {"solute": "W"}, "method": {"name": "r²SCAN supercell, relaxed in a fixed cell and corrected for its strain", "program": "dft", "known_error": "In pure non-magnetic metals, plain r²SCAN missed 22 measured heats of solution by 0.13 eV on average and up to 0.5, 32 changes of volume by 0.6 Å³ and up to 3.8, with transition metals' the worst, and 18 bindings with a vacancy by 0.07 eV and up to 0.2, and all three heats at saturation were 0.3 to 0.7 eV too high; no compound was checked."}, "notes": ["One atom of W took the place of one of Mg or Ca or La in a supercell of 48 atoms that repeats every 11.3 Å, and the atoms were relaxed in the fixed cell. Each of four unlike sites was calculated.", "An element's sites are numbered in the order in which the structure lists them."], "caution": "Some of these results are doubtful; see the notes after them.", "values": {"replaces": "Mg", "site": ["Mg", "1d", 0.5, 0.5, 0.5], "heat_of_solution_from_its_element_eV": 2.16, "chemical_potential_of_the_replaced_atom_for_that_heat_from_its_element_eV": -0.23, "heat_of_solution_at_saturation_eV": 2.16, "change_of_volume_Å3_per_solute_atom": -16.2}, "structure": {"cell": {"a": 3.988, "c": 11.915}, "sites": [["Ca", "1a", 0, 0, 0], ["La", "2g", 0, 0, 0.3376], ["Mg", "1d", 0.5, 0.5, 0.5], ["Mg", "2h", 0.5, 0.5, 0.1674]], "relaxed_in": "r²SCAN", "starting_structure": "a calculated one from the Alexandria database"}, "ground_state": {"method": "r²SCAN", "program": "dft", "energy_above_hull_meV_per_atom": 14, "magnetic_order": "none"}, "notes_on_the_results": {"notes": ["Its heat of solution on Mg1 is 2.16 eV, counted from bcc W (space group Im-3m). That is for the growth of the host that favours the solute most, with a chemical potential, counted from the element at 0 K, of −0.23 eV for Mg, in equilibrium with elemental Ca, solid LaMg from the Materials Project and solid CaLaMg₂ from the Materials Project. The heat would be 2.48 eV on Mg2, 3.49 eV on Ca and 3.64 eV on La, in the growth that favours each. None of the compounds of W that were calculated would form first in that growth, so the heat at saturation is the same. The higher the heat at saturation, the less dissolves.", "With the W on Mg1, relaxing moves the nearest atoms: 8 La by 0.22 Å inwards; 6 Mg by 0.11 Å outwards on average. The W stays on the site, and as nearest neighbours has 8 La at 3.20 Å and 6 Mg at 4.07 to 4.12 Å. By the cell's stress and the host's bulk modulus, each atom of W would shrink the crystal by 16.2 Å³, or 51% of a mean atom's volume. For the fixed cell's strain, 0.01 eV has been taken off its energy there. The W has next to no moment.", "On Mg2 the W would change the volume by −16.3 Å³, ends 0.57 Å off the site, has a moment of 1.39 μB, and has 4 La at 3.00 Å and 1 Mg at 3.36 Å. On Ca it would change the volume by −41.1 Å³, has a moment of 1.88 μB, and has 8 Mg at 3.00 Å, 4 Ca at 3.99 Å and 2 La at 4.15 Å. On La it would change the volume by −34.5 Å³, has a moment of 1.91 μB, and has 8 Mg at 2.99 to 3.02 Å, 5 La at 3.68 to 4.02 Å and 1 Ca at 4.40 Å.", "No site between the atoms was calculated. Each cell was relaxed again after the W had been pushed 0.3 Å off its place, so that no symmetry could hold it. That lowered the cell's energy by 0.06 eV for the lone W on Ca, and the results above are for that form. A lower form may still have been missed. Zero-point motion and the entropy of vibrations are left out."]}, "run_times": {"this_property": ["Choice of a supercell: 2 s on 16 vCPUs (Intel Xeon).", "r²SCAN single point, 3 runs (6 atoms, 1,000 k-points): 19 to 25 s each on 4 vCPUs (Intel Xeon), summing to 69 s.", "r²SCAN single point, 11 runs (48 atoms): from 48 s (5×5×5 k-mesh) to 13 min (5×5×5 k-mesh, spin-polarised) on 16 vCPUs, summing to 59 min.", "r²SCAN relaxation in a fixed cell, 17 runs (48 atoms, 3×3×3 k-mesh): from 39 s (4 steps) to 12 min (spin-polarised, 5 steps) on 16 vCPUs (Intel Xeon), summing to 63 min.", "Together these used 33 vCPU-hours.", "Its runs, timed or not, include those on the perfect crystal, but not any shared ones behind its elements' energies and its competing phases."]}}